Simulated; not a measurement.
{"formula": "CaSO4", "space_group": "I4_1/amd", "property": "effective masses", "method": {"name": "r²SCAN without spin–orbit coupling or phonons, as the bare bands' conductivity masses, averaged over each edge's carriers at 300 K", "program": "The DFT code and BoltzTraP2 26.3.1", "known_error": "We have no test on bands as narrow as its holes', whose masses depend strongly on the functional, and whose real carriers often hop as small polarons, while in our tests the electrons' masses of 12 semiconductors were 8% off HSE06's."}, "notes": ["A carrier's mass is the harmonic mean over directions.", "The distance to the next band is the least at one k-point, among the states within 0.1 eV of the edge.", "The remaining notes are on the crystal's structure and ground state.", "The gap in r²SCAN is typically 20 to 30% too narrow, by our tests."], "structure": {"origin_choice": 2, "cell": {"a": 6.999, "c": 6.06}, "sites": [["Ca", "4a", 0, 0.75, 0.125], ["S", "4b", 0, 0.25, 0.375], ["O", "16h", 0, 0.0812, 0.2279]], "relaxed_in": "r²SCAN", "starting_structure": "a calculated one from the Alexandria database"}, "values": {"electron_mass_mₑ": 0.58, "electron_masses_by_direction_mₑ": {"in the ab plane": 0.55, "along c": 0.64}, "electron_density_of_states_mass_mₑ": 0.57, "effective_density_of_conduction_states_at_300_K_per_cm3": 1.1e+19, "conduction_bottom_at": "Γ", "distance_to_the_next_conduction_band_eV": 0.64, "hole_mass_mₑ": 3.8, "hole_masses_by_direction_mₑ": {"in the ab plane": 2.9, "along c": 10}, "hole_density_of_states_mass_mₑ": 4.7, "effective_density_of_valence_states_at_300_K_per_cm3": 2.5e+20, "valence_top_at": "Γ", "distance_to_the_next_valence_band_eV": 0.03}, "ground_state": {"method": "r²SCAN", "program": "dft", "energy_above_hull_meV_per_atom": 16, "magnetic_order": "none"}, "notes_on_the_results": {"notes": ["The remaining notes are on the crystal's structure and ground state.", "The crystal lies 16 meV per atom above another structure of this formula, a measured one (COD 9017811) in space group Cmcm."]}, "run_times": {"this_property": ["r²SCAN single point with band energies, 2 runs (12 atoms, 4×4×4 k-mesh): 8 s (bands at 40 k-points) and 12 s (bands at 92 k-points) on 4 vCPUs (Intel Xeon).", "r²SCAN single point with band energies, 3 runs (12 atoms, 4×4×4 k-mesh): from 6 s to 7 s (both of those: bands at 320 k-points) on 16 vCPUs (AMD EPYC), summing to 20 s.", "BoltzTraP2, band interpolation and Boltzmann transport (12 atoms, 5 bands, 280 irreducible k-points): 5 s on 4 vCPUs (Intel Xeon).", "Together these used 7.0 vCPU-minutes."]}}